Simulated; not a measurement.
{"formula": "FrScF4", "space_group": "Cmcm", "property": "spin–orbit splittings at the band edges", "method": {"name": "r²SCAN with spin–orbit coupling", "program": "dft", "known_error": "In our tests on 11 semiconductors with no atom heavier than tellurium, r²SCAN's split-off energies were typically 5% under the measured ones (in Carrier and Wei, arXiv:cond-mat/0403409), while its gaps are usually too narrow, and its spin splittings have had only one test against measurement (Sakano et al., arXiv:1205.3005)."}, "notes": ["The bands, and so the gap, were made self-consistent with spin–orbit coupling, with no atom moved.", "The crystal has an inversion, which with time reversal keeps every level twofold, so no band's spins are split.", "Coordinates of k are in the reciprocal axes of the conventional cell.", "The remaining notes are on the crystal's structure and ground state.", "Nearly all the compounds of Fr from which the hull is built are copies of like elements' compounds, so a missing competing phase is likelier than usual.", "The gap of a halide in r²SCAN is typically 25 to 35% too narrow, by our tests.", "With spin–orbit coupling a gap in r²SCAN is usually too narrow, so it needn't be nearer the real one than the gap without."], "structure": {"cell": {"a": 4.124, "b": 14.364, "c": 8.201}, "sites": [["Fr", "4c", 0, 0.2912, 0.25], ["Sc", "4a", 0, 0, 0], ["F", "4b", 0, 0.5, 0], ["F", "4c", 0, -0.0042, 0.25], ["F", "8f", 0, 0.1373, 0.5019]], "relaxed_in": "r²SCAN", "starting_structure": "a guess, made by putting other elements into another crystal's structure, with its cell estimated from like compounds, by learned potentials and a fit to DFT's volumes"}, "values": {"r²SCAN_gap_without_the_coupling_eV": 6.54, "r²SCAN_gap_with_the_coupling_eV": 6.35, "valence_top_at": "near k = (0.47, 0.01, 0)", "conduction_bottom_at": "zone-boundary point k = (0, 1, 0)", "valence_spin_splitting_meV": 0, "valence_spin_splitting_coefficient_α_eV_Å": 0, "conduction_spin_splitting_meV": 0, "conduction_spin_splitting_coefficient_α_eV_Å": 0}, "ground_state": {"method": "r²SCAN", "program": "dft", "energy_above_hull_meV_per_atom": 4, "magnetic_order": "none"}, "notes_on_the_results": {"notes": ["Without the coupling, neither edge is a threefold level that lies clear of the other bands, so no split-off energy is given."]}, "run_times": {"this_property": ["r²SCAN+SOC single point with band energies (12 atoms, 48 k-points, with a search for the band edges over many further k-points): 3.0 min on 16 vCPUs (Intel Xeon)."]}}